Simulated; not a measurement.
{"formula": "BiUTiO6", "space_group": "P-31c", "property": "relaxed structure and formation energy", "method": {"name": "r²SCAN+U (U = 1 eV on uranium and 1.4 eV on Ti)", "program": "dft", "known_error": "On oxides and halides of Ce and uranium in our tests, it missed measured formation enthalpies by 0.04 eV per atom on average."}, "notes": ["A learned potential took the relaxation's first steps, and DFT finished it. No distortion of lower symmetry was looked for, except any that an order of spins or orbitals brings, so the crystal may be unstable against one.", "The values with spin–orbit coupling rest on a further run, with no atom moved and the spins started along c. All the others leave it out. Without spin–orbit coupling, the formation energy of a compound of Pb or Bi is probably too low.", "The hull is built from a list of measured and predicted phases of these elements, in the same method. Most of those were relaxed by a learned potential and then loosely by DFT, which in a few left the potential's cell as it was.", "The energies of the metals with a U, and of O₂, F₂ and Cl₂, each have a shift that is fitted to measured formation enthalpies.", "Our list of phases has no other structure of this formula, so none was compared.", "The moments on uranium are the spins alone, without the orbital moment, which opposes the spin and is usually as large or larger. The real moments on uranium, and their order, may be quite different, or they may vanish.", "Uranium has no stable isotope, so this crystal is radioactive.", "The formation energy isn't corrected for spin–orbit coupling.", "In our tests on UO₂, CeO₂ and CeF₃, the gap in r²SCAN+U was about 1 to 3 eV too narrow (against the measured gaps in Chen and Kaltsoyannis, J. Phys. Chem. C 126, 11426, 2022; Lukens et al., Chemical Science, 2023; and Itoh et al., Journal of Luminescence, 2009).", "With spin–orbit coupling a gap in r²SCAN+U is usually too narrow, so it needn't be nearer the real one than the gap without.", "r²SCAN+U can choose the wrong magnetic order, or give one to a crystal that really has none."], "caution": "Some of these results are doubtful; see the notes after them.", "structure": {"cell": {"a": 5.498, "c": 9.644}, "sites": [["Bi", "2b", 0, 0, 0], ["U", "2c", "1/3", "2/3", 0.25], ["Ti", "2d", "2/3", "1/3", 0.25], ["O", "12i", 0.0235, 0.3717, 0.6393]], "relaxed_in": "r²SCAN+U (U = 1 eV on uranium and 1.4 eV on Ti)", "before_relaxation": {"source": "a calculated one from the Alexandria database", "space_group": "P-31c", "cell": {"a": 5.515, "c": 9.778}, "sites": [["Bi", "2b", 0, 0, 0], ["U", "2c", "1/3", "2/3", 0.25], ["Ti", "2d", "2/3", "1/3", 0.25], ["O", "12i", 0.0217, 0.3708, 0.6397]]}}, "values": {"formation_energy_eV_per_atom": -2.804, "energy_above_hull_meV_per_atom": 49, "band_gap_eV": 1.99, "gap_is_direct": false, "least_direct_gap_eV": 2.01, "density_g_per_cm3": 7.77, "volume_Å3_per_atom": 14.03, "magnetic_order": "ferromagnetic", "kind_of_order_is_decided_in_this_method": false, "net_moment_μB_per_formula_unit": 1.0, "band_gap_with_spin_orbit_eV": 1.61, "dimensions_of_bonding": 3, "is_polar": false, "nearest_neighbours_Å": {"Ti–O": 1.98, "U–O": 2.15, "Bi–O": 2.39}, "neighbours": {"Bi": "6 O at 2.39 Å [BiO₆ octahedron]", "U": "6 O at 2.15 Å [UO₆ octahedron, angles 76 to 97°]", "Ti": "6 O at 1.98 Å [TiO₆ octahedron, angles 83 to 94°]", "O": "1 Ti at 1.98 Å, 1 U at 2.15 Å and 1 Bi at 2.39 Å"}, "shortest_distances_of_other_pairs_Å": {"U–Ti": 3.17, "Bi–U": 3.99, "Bi–Ti": 3.99}, "lowest_mixture_of_other_formulas": [{"formula": "Bi4Ti3O12", "space_group": "Aea2", "share_of_atoms": 0.422, "formation_energy_eV_per_atom": -2.321, "structure_is_from": "the Materials Project"}, {"formula": "U2O5", "space_group": "C2/c", "share_of_atoms": 0.389, "formation_energy_eV_per_atom": -3.477, "structure_is_by_analogy": true}, {"formula": "Bi2Ti4O11", "space_group": "C2/c", "share_of_atoms": 0.189, "formation_energy_eV_per_atom": -2.757, "structure_is_from": "the Materials Project"}], "energy_above_that_mixture_meV_per_atom": 49}, "notes_on_the_results": {"notes": ["The lowest orders that were compared lie within 1 meV per magnetic atom of each other, so in this method the crystal would order only below about 10 K, if at all, unless other pairs of spins couple more strongly.", "Through its 6 O, Bi shares corners with 6 U and 6 Ti. Through its 6 O, U shares edges with 3 Ti, and corners with 6 Bi. Through its 6 O, Ti shares edges with 3 U, and corners with 6 Bi.", "The formation energy is relative to rhombohedral Bi, uranium's fitted energy, Ti's fitted energy and O₂'s fitted energy.", "The magnetic order is undecided, since the lowest states are too close to rank with confidence.", "The gap depends on the order: in r²SCAN+U and on the same k-points, another state, with opposed spins and no net moment, has a gap that is 0.07 eV wider.", "Occupations of the f and d shells' natural orbitals, out of 1 for each spin, with U = 1.4 eV on Ti and 1 eV on uranium: U, majority 0.99, 0.25, 0.21 × 2, 0.09, 0.07 × 2 and minority 0.20, 0.16 × 2, 0.08, 0.07 × 2, 0.01; Ti, 0.29 × 2, 0.17 × 2, 0.16 in both spins. These 5f orbitals are found without spin–orbit coupling, which would mix them, so the real states are combinations of them.", "The electrons with a U may settle in several states, and this is the lowest that a search found in this cell.", "The band gap is indirect, from Γ to a point near k = (0.65, −0.31, 0.34). Both edges of the gap belong to the majority spin. The least direct gap within one spin lies at a point near k = (0.65, −0.31, 0.34). Here k is in the reciprocal axes of the conventional cell."]}, "run_times": {"relaxation_and_ground_state": ["The learned potential PET-OMat, first guess at the structure, which DFT may not use (18 atoms): 6 s on 4 vCPUs (AMD EPYC).", "r²SCAN+U single point, 7 runs: from 15 s (18 atoms, 32 k-points, light settings) to 81 s (18 atoms, 48 k-points, spin-polarised) on 4 vCPUs (Intel Xeon), summing to 5.1 min.", "r²SCAN+U single point, 5 runs (spin-polarised): from 9 s (18 atoms, 196 k-points) to 44 s (36 atoms, 16 k-points, light settings) on 16 vCPUs, summing to 2.7 min.", "r²SCAN+U search for the lowest filling of the orbitals, 2 runs (18 atoms, 12 k-points, spin-polarised, light settings): 16 to 19 s each on 4 vCPUs (Intel Xeon).", "r²SCAN+U relaxation (18 atoms, 48 k-points, spin-polarised, 5 steps): 22 s on 16 vCPUs (AMD EPYC).", "r²SCAN+U single point with band energies, 3 runs (18 atoms, 196 k-points, spin-polarised): from 12 s (bands at 33 k-points) to 34 s (bands at 42 k-points) on 16 vCPUs, summing to 72 s.", "r²SCAN+U single point with band energies (18 atoms, 32 k-points, bands at 15 k-points, spin-polarised): 62 s on 4 vCPUs (Intel Xeon).", "r²SCAN+U+SOC single point with band energies, 2 runs (18 atoms, 32 k-points): 34 s (bands at 15 k-points) and 1.9 min (with a search for the band edges over many further k-points) on 16 vCPUs (AMD EPYC).", "Together these used 2.3 vCPU-hours."]}}